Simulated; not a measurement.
{"formula": "Sr2VH6", "space_group": "Fm-3m", "property": "Bader charges", "method": {"name": "r²SCAN, with Bader's analysis of the density", "program": "our DFT code", "known_error": "In our tests on over 100 crystals, our DFT code's and VASP's mean charges of an element differed by 0.01 e in the median, and by about 0.3 e at most, in perchlorates, where our DFT code's match a calculation with all the electrons."}, "notes": ["A Bader charge is not an oxidation state: in a salt it's usually smaller, and in an alloy it also counts how the atoms share the space.", "Our own script averages the atoms' charges, and gives any maximum of the density on a bond between two like atoms of a non-metal or metalloid to those atoms.", "The remaining notes are on the crystal's structure and ground state.", "r²SCAN can choose the wrong magnetic order, or give one to a crystal that really has none."], "caution": "The crystal's structure or ground state is in some doubt; see the notes after the results.", "structure": {"cell": {"a": 7.684}, "sites": [["Sr", "8c", 0.25, 0.25, 0.25], ["V", "4a", 0, 0, 0], ["H", "24e", 0.2366, 0, 0]], "relaxed_in": "r²SCAN", "starting_structure": "a calculated one from the Alexandria database"}, "values": {"mean_charges_e": {"Sr": 1.49, "V": 1.1, "H": -0.68}, "mean_basin_volumes_Å3": {"Sr": 18.7, "V": 11.5, "H": 10.8}}, "ground_state": {"method": "r²SCAN", "program": "our DFT code", "energy_above_hull_meV_per_atom": 0, "magnetic_order": "antiferromagnetic"}, "notes_on_the_results": {"notes": ["The remaining notes are on the crystal's structure and ground state.", "Without a U, the gap in r²SCAN of a compound with moments on an open d shell can be several times too narrow."]}, "run_times": {"this_property": ["Our DFT code, r²SCAN single point with Bader charges (18 atoms, 216 k-points, spin-polarised): 6 s on 16 vCPUs (Intel Xeon)."]}}